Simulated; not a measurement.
{"formula": "Ca6Pd2Sn", "space_group": "Immm", "property": "Mössbauer parameters", "of": {"nucleus": "119Sn"}, "method": {"name": "r²SCAN", "program": "dft", "known_error": "In our tests its isomer shifts missed 27 measured ones by 0.12 mm/s on average, and its splittings were typically a quarter off, and too large for tin(II)."}, "notes": ["The parameters are for atoms at rest. Velocities are for the γ ray of 23.87 keV. The splitting has the sign of eQVzz, for the excited level's tabulated quadrupole moment Q of −132 mb (Stone, IAEA, INDC(NDS)-0833, 2021). A site's number counts its element's sites in the structure's order.", "The isomer shift is against CaSnO₃ or SnO₂, from the density at the nucleus by a straight line that is fitted to the measured shifts of 27 sites. How well it ranks similar crystals hasn't been tested.", "Spin–orbit coupling is left out, which can move the gradients at and beside Sn. In our tests it moved some heavy elements' by next to nothing, and Bi's in Bi₂Se₃ by over half."], "values": {"sites": {"Sn1": {"isomer_shift_mm_per_s": 1.82, "quadrupole_splitting_mm_per_s": 0.45, "Vzz_1e21_V_per_m2": -4.92, "asymmetry": 0.78, "Vzz_axis": "along c"}, "Sn2": {"isomer_shift_mm_per_s": 2.02, "quadrupole_splitting_mm_per_s": -1.31, "Vzz_1e21_V_per_m2": 15.8, "asymmetry": 0.12, "Vzz_axis": "along b (towards a neighbouring Pd)"}}, "mean_isomer_shift_mm_per_s": 1.92}, "structure": {"cell": {"a": 9.688, "b": 9.923, "c": 10.842}, "sites": [["Ca", "8l", 0, 0.3012, 0.2401], ["Ca", "8m", 0.1912, 0, 0.167], ["Ca", "8n", 0.2877, 0.3203, 0], ["Pd", "4g", 0, 0.1575, 0], ["Pd", "4i", 0, 0, 0.3726], ["Sn", "2b", 0, 0.5, 0.5], ["Sn", "2d", 0.5, 0, 0.5]], "relaxed_in": "r²SCAN", "starting_structure": "a calculated one from the Alexandria database"}, "ground_state": {"method": "r²SCAN", "program": "dft", "energy_above_hull_meV_per_atom": 44, "magnetic_order": "none"}, "notes_on_the_results": {"notes": ["By Löwdin's projections, Sn1's valence shell holds 1.49 s and 3.67 p electrons, of which the p orbital along the axis of Vzz holds 1.26 electrons, and the two across it 1.20 each on average; Sn2's valence shell holds 1.50 s and 3.47 p electrons, of which the p orbital along the axis of Vzz holds 1.01 electrons, and the two across it 1.23 each on average. These counts move charge from anions to cations, so they compare only between sites with like neighbours, and to about 0.03 electron. In our tests such counts followed large changes of a gradient, but not always those of about 10%. In a few test crystals an s electron was worth about +3.6 mm/s of shift, and a p electron −0.4."]}, "run_times": {"this_property": ["r²SCAN single point with electric field gradients, 2 runs (18 atoms): 19 s (192 k-points) and 43 s (384 k-points) on 16 vCPUs (AMD EPYC).", "r²SCAN single point (18 atoms, 192 k-points): 32 s on 16 vCPUs (AMD EPYC).", "Together these used 25 vCPU-minutes."]}}